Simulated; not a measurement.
{"series": "H crossing amorphous Ta–Si–N with about 2.5 to 3 Ta to each Si", "what_changes": "the share of N", "about": "These values are gathered from the members' own records, and the series may have further members that aren't given here. A pair of members is compared in the methods that have both. The methods disagree on it if two put it in opposite orders, each by more than any stated margin, and it's otherwise too close to tell if one is within that margin. Signs are counted likewise. A percentage is null where the mean size is within the margin. Agreement between methods doesn't show that they're right.", "quantities": [{"quantity": "the solution energy at a cell's lowest site, from the element's gas (or diamond, or α-boron), in eV", "methods_and_checks": [{"for": ["amorphous Ta₇₅Si₂₅"], "about": "Plane-wave PAW DFT in VASP 6.6.1, as means over periodic cells of 100 to 120 atoms that learned potentials quenched. The learned potential PET-MAD-S 1.6 mapped the guest's sites and hops. r²SCAN chose among them, and relaxed the lowest site and the highest saddle. PBEsol and RPBE are single points on those structures, scaled to their own volumes of the host, and may themselves prefer others. No value includes vibrations, and the search can miss a lower site or chain. Between the cells of one glass, the activation energy of diffusion has a standard deviation of about 15%. The solution energy's is 0.06 eV for H in alloys and 0.2 eV in nitrides and carbides (of a typical 0.4 eV), 0.2 to 0.3 eV for N, O and F (about 10%), 0.3 to 0.4 eV for B, C and Cl (35 to 50%), and 0.2, 0.45 and 0.7 eV for He, S and Ar (about 20%). Br's is 0.7 eV, as large as its typical value. A smaller difference between two hosts may be chance. Its check against measurements missed. With zero-point terms, the main method's activation energies for H's hops in Pd–Si, Pd–Cu–Si and Fe–Ni–B were off by +32, +43 and −3%, or 26% on average, for a mark of 25% that was set beforehand. Four of those six measurements are of local hops, and against the two of long-range diffusion ours are about 50 and 80% too high. Near room temperature D was too low in all four glasses, by about 4 times (Fe–Ni–B), 30 (Pd–Si), several hundred or more (Ni–P) and 10⁵ (Ni–Zr, whose samples had less Zr and a few per cent of H). As effective barriers those are 34% too high on average, for the same mark, and their differences between the glasses were worse than a guess of none. In Pd–Si, r²SCAN's solution energy matched one that we derived from an isotherm, which is unsure by about 30%, while PBEsol's was 140% deeper and RPBE's about zero. The measured Fe–Ni glasses mostly had P or Mo too. A sample's H may fill its deepest sites, and against heavily loaded Ni–Zr and Ti–Ni our activation energies are about 70% higher."}, {"for": ["amorphous Ta₅₀Si₂₀N₃₀", "amorphous Ta₃₆Si₁₄N₅₀"], "about": "Plane-wave PAW DFT in VASP 6.6.1, as means over periodic cells of 100 to 120 atoms that learned potentials quenched. The learned potential PET-MAD-S 1.6 mapped the guest's sites and hops. r²SCAN chose among them, and relaxed the lowest site and the highest saddle. PBEsol and RPBE are single points on those structures, scaled to their own volumes of the host, and may themselves prefer others. No value includes vibrations, and the search can miss a lower site or chain. Between the cells of one glass, the activation energy of diffusion has a standard deviation of about 15%. The solution energy's is 0.06 eV for H in alloys and 0.2 eV in nitrides and carbides (of a typical 0.4 eV), 0.2 to 0.3 eV for N, O and F (about 10%), 0.3 to 0.4 eV for B, C and Cl (35 to 50%), and 0.2, 0.45 and 0.7 eV for He, S and Ar (about 20%). Br's is 0.7 eV, as large as its typical value. A smaller difference between two hosts may be chance. This sort of case hasn't been checked against measurements. For H in metallic glasses, the same calculation mostly gave barriers that were too high, by 30 to 80%, and too low a D."}], "members": [{"member": "amorphous Ta₇₅Si₂₅", "r²SCAN": -0.49, "PBEsol": -0.6, "RPBE": -0.29}, {"member": "amorphous Ta₅₀Si₂₀N₃₀", "r²SCAN": -0.19, "PBEsol": -0.33, "RPBE": -0.03}, {"member": "amorphous Ta₃₆Si₁₄N₅₀", "note": "Its record lists doubts.", "r²SCAN": -0.55, "PBEsol": -0.53, "RPBE": -0.28}], "agreement": {"margin": 0.05, "all methods": {"on_each_member's_sign": {"agree": 2, "disagree": 0, "too_close_to_tell": 1}, "on_each_pair's_order": {"agree": 2, "disagree": 1}}, "PBEsol against r²SCAN": {"on_each_member's_sign": {"agree": 3, "disagree": 0}, "on_each_pair's_order": {"agree": 2, "disagree": 1}, "mean_difference": -0.0767, "mean_absolute_difference_as_percent_of_the_mean_size": 22.0, "mean_absolute_difference_in_changes_between_members_as_percent_of_their_mean_size": 44.4}, "RPBE against r²SCAN": {"on_each_member's_sign": {"agree": 2, "disagree": 0, "too_close_to_tell": 1}, "on_each_pair's_order": {"agree": 2, "disagree": 0, "too_close_to_tell": 1}, "mean_difference": 0.21, "mean_absolute_difference_as_percent_of_the_mean_size": 51.2, "mean_absolute_difference_in_changes_between_members_as_percent_of_their_mean_size": 30.6}}}, {"quantity": "the activation energy of permeation: the highest saddle on the lowest endless chain, from the element's gas (or diamond, or α-boron), in eV", "methods_and_checks": [{"for": ["amorphous Ta₇₅Si₂₅"], "about": "Plane-wave PAW DFT in VASP 6.6.1, as means over periodic cells of 100 to 120 atoms that learned potentials quenched. The learned potential PET-MAD-S 1.6 mapped the guest's sites and hops. r²SCAN chose among them, and relaxed the lowest site and the highest saddle. PBEsol and RPBE are single points on those structures, scaled to their own volumes of the host, and may themselves prefer others. No value includes vibrations, and the search can miss a lower site or chain. Between the cells of one glass, the activation energy of diffusion has a standard deviation of about 15%. The solution energy's is 0.06 eV for H in alloys and 0.2 eV in nitrides and carbides (of a typical 0.4 eV), 0.2 to 0.3 eV for N, O and F (about 10%), 0.3 to 0.4 eV for B, C and Cl (35 to 50%), and 0.2, 0.45 and 0.7 eV for He, S and Ar (about 20%). Br's is 0.7 eV, as large as its typical value. A smaller difference between two hosts may be chance. Its check against measurements missed. With zero-point terms, the main method's activation energies for H's hops in Pd–Si, Pd–Cu–Si and Fe–Ni–B were off by +32, +43 and −3%, or 26% on average, for a mark of 25% that was set beforehand. Four of those six measurements are of local hops, and against the two of long-range diffusion ours are about 50 and 80% too high. Near room temperature D was too low in all four glasses, by about 4 times (Fe–Ni–B), 30 (Pd–Si), several hundred or more (Ni–P) and 10⁵ (Ni–Zr, whose samples had less Zr and a few per cent of H). As effective barriers those are 34% too high on average, for the same mark, and their differences between the glasses were worse than a guess of none. In Pd–Si, r²SCAN's solution energy matched one that we derived from an isotherm, which is unsure by about 30%, while PBEsol's was 140% deeper and RPBE's about zero. The measured Fe–Ni glasses mostly had P or Mo too. A sample's H may fill its deepest sites, and against heavily loaded Ni–Zr and Ti–Ni our activation energies are about 70% higher."}, {"for": ["amorphous Ta₅₀Si₂₀N₃₀", "amorphous Ta₃₆Si₁₄N₅₀"], "about": "Plane-wave PAW DFT in VASP 6.6.1, as means over periodic cells of 100 to 120 atoms that learned potentials quenched. The learned potential PET-MAD-S 1.6 mapped the guest's sites and hops. r²SCAN chose among them, and relaxed the lowest site and the highest saddle. PBEsol and RPBE are single points on those structures, scaled to their own volumes of the host, and may themselves prefer others. No value includes vibrations, and the search can miss a lower site or chain. Between the cells of one glass, the activation energy of diffusion has a standard deviation of about 15%. The solution energy's is 0.06 eV for H in alloys and 0.2 eV in nitrides and carbides (of a typical 0.4 eV), 0.2 to 0.3 eV for N, O and F (about 10%), 0.3 to 0.4 eV for B, C and Cl (35 to 50%), and 0.2, 0.45 and 0.7 eV for He, S and Ar (about 20%). Br's is 0.7 eV, as large as its typical value. A smaller difference between two hosts may be chance. This sort of case hasn't been checked against measurements. For H in metallic glasses, the same calculation mostly gave barriers that were too high, by 30 to 80%, and too low a D."}], "members": [{"member": "amorphous Ta₇₅Si₂₅", "r²SCAN": 0.1, "PBEsol": -0.02, "RPBE": 0.26}, {"member": "amorphous Ta₅₀Si₂₀N₃₀", "r²SCAN": 0.92, "PBEsol": 0.7, "RPBE": 0.99}, {"member": "amorphous Ta₃₆Si₁₄N₅₀", "note": "Its record lists doubts.", "r²SCAN": 1.21, "PBEsol": 0.95, "RPBE": 1.27}], "agreement": {"margin": 0.05, "all methods": {"on_each_member's_sign": {"agree": 2, "disagree": 0, "too_close_to_tell": 1}, "on_each_pair's_order": {"agree": 3, "disagree": 0}}, "PBEsol against r²SCAN": {"on_each_member's_sign": {"agree": 2, "disagree": 0, "too_close_to_tell": 1}, "on_each_pair's_order": {"agree": 3, "disagree": 0}, "mean_difference": -0.2, "mean_absolute_difference_as_percent_of_the_mean_size": 26.9, "mean_absolute_difference_in_changes_between_members_as_percent_of_their_mean_size": 12.6}, "RPBE against r²SCAN": {"on_each_member's_sign": {"agree": 3, "disagree": 0}, "on_each_pair's_order": {"agree": 3, "disagree": 0}, "mean_difference": 0.0967, "mean_absolute_difference_as_percent_of_the_mean_size": 13.0, "mean_absolute_difference_in_changes_between_members_as_percent_of_their_mean_size": 9.0}}}, {"quantity": "the activation energy of diffusion: the highest saddle on the lowest endless chain, over the lowest site, in eV", "methods_and_checks": [{"for": ["amorphous Ta₇₅Si₂₅"], "about": "Plane-wave PAW DFT in VASP 6.6.1, as means over periodic cells of 100 to 120 atoms that learned potentials quenched. The learned potential PET-MAD-S 1.6 mapped the guest's sites and hops. r²SCAN chose among them, and relaxed the lowest site and the highest saddle. PBEsol and RPBE are single points on those structures, scaled to their own volumes of the host, and may themselves prefer others. No value includes vibrations, and the search can miss a lower site or chain. Between the cells of one glass, the activation energy of diffusion has a standard deviation of about 15%. The solution energy's is 0.06 eV for H in alloys and 0.2 eV in nitrides and carbides (of a typical 0.4 eV), 0.2 to 0.3 eV for N, O and F (about 10%), 0.3 to 0.4 eV for B, C and Cl (35 to 50%), and 0.2, 0.45 and 0.7 eV for He, S and Ar (about 20%). Br's is 0.7 eV, as large as its typical value. A smaller difference between two hosts may be chance. Its check against measurements missed. With zero-point terms, the main method's activation energies for H's hops in Pd–Si, Pd–Cu–Si and Fe–Ni–B were off by +32, +43 and −3%, or 26% on average, for a mark of 25% that was set beforehand. Four of those six measurements are of local hops, and against the two of long-range diffusion ours are about 50 and 80% too high. Near room temperature D was too low in all four glasses, by about 4 times (Fe–Ni–B), 30 (Pd–Si), several hundred or more (Ni–P) and 10⁵ (Ni–Zr, whose samples had less Zr and a few per cent of H). As effective barriers those are 34% too high on average, for the same mark, and their differences between the glasses were worse than a guess of none. In Pd–Si, r²SCAN's solution energy matched one that we derived from an isotherm, which is unsure by about 30%, while PBEsol's was 140% deeper and RPBE's about zero. The measured Fe–Ni glasses mostly had P or Mo too. A sample's H may fill its deepest sites, and against heavily loaded Ni–Zr and Ti–Ni our activation energies are about 70% higher."}, {"for": ["amorphous Ta₅₀Si₂₀N₃₀", "amorphous Ta₃₆Si₁₄N₅₀"], "about": "Plane-wave PAW DFT in VASP 6.6.1, as means over periodic cells of 100 to 120 atoms that learned potentials quenched. The learned potential PET-MAD-S 1.6 mapped the guest's sites and hops. r²SCAN chose among them, and relaxed the lowest site and the highest saddle. PBEsol and RPBE are single points on those structures, scaled to their own volumes of the host, and may themselves prefer others. No value includes vibrations, and the search can miss a lower site or chain. Between the cells of one glass, the activation energy of diffusion has a standard deviation of about 15%. The solution energy's is 0.06 eV for H in alloys and 0.2 eV in nitrides and carbides (of a typical 0.4 eV), 0.2 to 0.3 eV for N, O and F (about 10%), 0.3 to 0.4 eV for B, C and Cl (35 to 50%), and 0.2, 0.45 and 0.7 eV for He, S and Ar (about 20%). Br's is 0.7 eV, as large as its typical value. A smaller difference between two hosts may be chance. This sort of case hasn't been checked against measurements. For H in metallic glasses, the same calculation mostly gave barriers that were too high, by 30 to 80%, and too low a D."}], "members": [{"member": "amorphous Ta₇₅Si₂₅", "r²SCAN": 0.59, "PBEsol": 0.59, "RPBE": 0.55}, {"member": "amorphous Ta₅₀Si₂₀N₃₀", "r²SCAN": 1.11, "PBEsol": 1.03, "RPBE": 1.02}, {"member": "amorphous Ta₃₆Si₁₄N₅₀", "note": "Its record lists doubts.", "r²SCAN": 1.76, "PBEsol": 1.49, "RPBE": 1.55}], "agreement": {"margin": 0.05, "all methods": {"on_each_member's_sign": {"agree": 3, "disagree": 0}, "on_each_pair's_order": {"agree": 3, "disagree": 0}}, "PBEsol against r²SCAN": {"on_each_member's_sign": {"agree": 3, "disagree": 0}, "on_each_pair's_order": {"agree": 3, "disagree": 0}, "mean_difference": -0.117, "mean_absolute_difference_as_percent_of_the_mean_size": 10.1, "mean_absolute_difference_in_changes_between_members_as_percent_of_their_mean_size": 23.1}, "RPBE against r²SCAN": {"on_each_member's_sign": {"agree": 3, "disagree": 0}, "on_each_pair's_order": {"agree": 3, "disagree": 0}, "mean_difference": -0.113, "mean_absolute_difference_as_percent_of_the_mean_size": 9.8, "mean_absolute_difference_in_changes_between_members_as_percent_of_their_mean_size": 14.5}}}]}